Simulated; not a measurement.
{"formula": "LiGa4VO8", "space_group": "C2/m", "property": "Bader charges", "method": {"name": "r²SCAN+U (U = 1 eV on V), with Bader's analysis of the density", "program": "our DFT code", "known_error": "In our tests on over 100 crystals, our DFT code's and VASP's mean charges of an element differed by 0.01 e in the median, and by about 0.3 e at most, in perchlorates, where our DFT code's match a calculation with all the electrons."}, "notes": ["Sites are numbered by element in the order of the structure's list, and are given only where an element's atoms differ by 0.05 e or more.", "A Bader charge is not an oxidation state: in a salt it's usually smaller, and in an alloy it also counts how the atoms share the space.", "Our own script averages the atoms' charges, and gives any maximum of the density on a bond between two like atoms of a non-metal or metalloid to those atoms.", "The remaining notes are on the crystal's structure and ground state.", "In our tests on oxides, the gap in r²SCAN with a U missed measured ones by 0.5 eV on average, and was about as often too wide as too narrow.", "r²SCAN+U can choose the wrong magnetic order, or give one to a crystal that really has none."], "values": {"mean_charges_e": {"Li": 0.9, "Ga": 1.97, "V": 1.95, "O": -1.34}, "charges_of_unlike_sites_e": {"Ga1": 2.0, "Ga2": 1.94}, "mean_basin_volumes_Å3": {"Li": 2.7, "Ga": 7.8, "V": 7.7, "O": 12.2}}, "structure": {"cell": {"a": 9.982, "b": 5.86, "c": 5.745, "beta": 123.98}, "sites": [["Li", "2a", 0, 0, 0], ["Ga", "4e", 0.25, 0.25, 0], ["Ga", "4i", 0.3824, 0, 0.6212], ["V", "2c", 0, 0, 0.5], ["O", "4i", 0.2489, 0, 0.2297], ["O", "4i", 0.2496, 0, 0.7599], ["O", "8j", 0.0118, 0.2404, 0.7537]], "relaxed_in": "r²SCAN+U (U = 1 eV on V)", "starting_structure": "a calculated one, made by putting other elements into a structure from the Materials Project or the Crystallography Open Database and relaxing it with the learned potential PET-OMat"}, "ground_state": {"method": "r²SCAN+U", "program": "our DFT code", "energy_above_hull_meV_per_atom": 16, "magnetic_order": "antiferromagnetic"}, "run_times": {"this_property": ["Our DFT code, r²SCAN+U single point with Bader charges (28 atoms, 150 k-points, spin-polarised): 68 s on 16 vCPUs (Intel Xeon)."]}}